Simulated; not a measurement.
{"step": "SiCl2I2* → SiClI2* + Cl*", "face": "CsCl-type RuSi(110)", "about": "Part of a network of reactions for the thermal atomic layer deposition of RuSi on itself. The slab was cut from the crystal at rev-vdW-DF2's lattice (a = 2.931 Å), and is 6.3 Å thick, with its lowest 50% of atoms held and Ru and Si outermost. In rev-vdW-DF2 it had the lowest surface energy of 8 endings of 5 low-index faces that aren't polar, each in its smallest cell, at chemical potentials midway between those of the film's equilibria with its two neighbouring solids. In rev-vdW-DF2's tests of this slab with Cl, CO and an adatom, a finer k-mesh than the energies' moved an energy of adsorption by up to 0.03 eV (1.5%), a wider cell (where the site was the same) by 0.02 eV (1.1%), and more held layers by 0.04 eV (2.2%), where the percentages are of those energies' mean size. The film is taken to be this form of the crystal, though it may grow in another, or be amorphous.", "method": "Plane-wave PAW DFT in our DFT code. rev-vdW-DF2 made the structures and vibrations, from starts that learned potentials proposed, and r²SCAN+rVV10, optB88-vdW and RPBE are single points on those structures. optB88-vdW is close kin to rev-vdW-DF2, so their agreement shows little, and RPBE has no dispersion, so it binds large fragments too weakly. A star marks what is adsorbed. Each fragment is alone in its cell on a clean face, where a film that grows is crowded and rough. Energies are electronic, with no zero-point energy unless they say so. The slab is Ru32Si32, with its lowest 32 atoms held, in a cell of 0.97 nm² by 25 Å, with a dipole correction. Its k-mesh is 2×2 shifted for structures and 3×3 for energies, which are extrapolated from a Gaussian smearing of 0.2 eV. Each energy had a search for lower electronic states. rev-vdW-DF2's also tested for a magnet, and the other methods have spin only where it found one. Wavenumbers are with the slab held still, so by the reduced mass the stretch of a bond to one of its atoms is too low, by up to about half where that atom is much the lighter. Reactants and products are each at their lowest found, and apart, from runs that aren't among those timed here. For a metal complex that any cycle doses, a whole silane, H2, O2, O3 and N2O, that is only among the forms in which it lands from the gas. Free molecules and solids were relaxed in rev-vdW-DF2 too, in cells and meshes of their own, and each method has one cutoff for them and the slab. Atoms count as bonded within 1.22 times the sum of their covalent radii plus 0.1 Å, and hollows of different stacking aren't told apart.", "search": "The learned potential PET-MAD began 36 scans and 80 guesses with the bonds half made, and refined the lowest. Another learned potential climbed from 32 copies of the lowest tops. DFT tried 2 of the lowest paths, and a lower one may exist. Moves between sites and conformers are taken to be faster than the step. One calculator jumped between all these structures, which is the likely cause of any warning on its trajectory's energy.", "known_errors": ["Against 15 barriers of small molecules on Ru, Rh, Ir and NiAl, derived from measurements (three are those of functionals that match molecular beams, one of them RPBE), the mean absolute error was 0.41 eV (46% of the mean size) in rev-vdW-DF2, 0.50 (55%) in r²SCAN+rVV10, 0.35 (39%) in optB88-vdW and 0.16 (18%) in RPBE. On average rev-vdW-DF2 put the 7 from the gas 0.56 eV (77%) too low, the 5 splittings on the surface 0.29 eV (31%) too low and the 3 recombinations 0.28 eV (22%) too high. In rev-vdW-DF2, 29 differences between them of over 0.2 eV (0.87 on average) were 58% off, and 86% had the right sign. So rev-vdW-DF2 missed our pass mark (0.2 eV and 25%, with differences under 50% off and 85% right in sign). RPBE met it. Trends between faces are barely tested. No measured case had a halogen, a precursor or a large ligand, or was on Mo or a silicide.", "A random 162 steps were searched again on PET-MAD alone, about three times as hard and from another seed. In rev-vdW-DF2 its top was over 0.1 eV lower (about 14% of a typical barrier) in 24, and that much higher in 11. Only 10 of the lower ones were converged saddles that lead to the products, and those were at most 0.5 eV lower.", "As a test of the program alone, VASP made r²SCAN+rVV10 single points on the same structures for 1099 steps of smaller fragments without spin. Its barriers differed from our DFT code's by a mean 0.004 eV (0.6% of their mean size), and by at most 0.03."], "outcome": "On the lowest proposed path DFT couldn't converge this step's saddle, so the barrier is only an estimate, which may be too high or too low. The top is no stationary point: DFT relaxed it with its reacting coordinates held where PET-MAD's path was highest, and with springs on any other bond within the adsorbate that was about to part. ", "reaction_energy_eV": {"rev-vdW-DF2": -1.24, "r²SCAN+rVV10": -1.23, "optB88-vdW": -1.17, "RPBE": -0.91, "range": "0.33 eV, 29% of their mean size (0.07 eV without RPBE)", "signs": "agree"}, "in_rev-vdW-DF2": {"apart": {"SiCl2I2*": "I to 1 Ru (×2)", "Cl*": "Cl to 2 Ru", "SiClI2*": "Si to 1 Ru; I to 1 Ru (×2)"}, "at_the_top": {"bonds_to_the_slab_Å": {"I4–Ru(s)": [2.77], "I5–Ru(s)": [2.76]}, "own_bonds_Å": {"Cl1–Si2": 2.05, "Si2–Cl3": 2.08, "Si2–I4": 2.54, "Si2–I5": 2.51}, "bader_charge_e": 0.1, "bader_charges_e": {"Cl1": -0.72, "Si2": 1.97, "Cl3": -0.7, "I4": -0.21, "I5": -0.23}, "work_function_eV": {"clean": 5.14, "with_it": 4.4}, "d_band_centre_of_the_bonded_atoms_when_clean_eV": -1.33, "largest_move_of_a_slab_atom_Å": 0.14, "wavenumbers_cm-1": "20 26 30 51 65 72 83 100 114 126 128 210 347 485 543", "structure_Å": "Cl1 0.00 0.00 3.29; Si2 -1.36 -1.49 3.64; Cl3 -1.57 -1.71 5.70; I4 -3.67 -0.99 2.72; I5 -0.47 -3.66 2.71; Ru(s) -3.84 -1.09 -0.04; Ru(s) -0.49 -3.47 -0.04"}}, "notes": ["SiCl2I2* is taken as it lands from the gas, with no full bond from its Si to the slab. A form with one may be much lower, and may be the one in which it lands on another face.", "Past the top further bonds part, to give SiClI* + Cl* + I*, so the path doesn't end at the equation's products, and any backward rate follows only from detailed balance.", "In RPBE the reactant lies above the free molecule at this structure, so that method's rates here mean little."], "doubts": ["Some of these results are doubtful; see the notes after them."], "notes_on_the_results": {"doubts": ["On PET-MAD the molecule broke as it landed in 21 of 112 tries, so it probably also has a faster way to split than this one."]}, "run_times": ["a search for a fragment's poses with the learned potential PET-MAD (69 atoms): 442 s on 16 vCPUs (AMD EPYC).", "a search for a step's saddles with the learned potential PET-MAD (69 atoms): 3,456 s on 16 vCPUs (Intel Xeon).", "rev-vdW-DF2 search for a saddle and its ends in our DFT code, with the learned potential PET-MAD choosing the steps (69 atoms): 2,991 s on 16 vCPUs (AMD EPYC).", "rev-vdW-DF2 relaxation of a slab in our DFT code (64 atoms): 22 s on 16 vCPUs (AMD EPYC).", "rev-vdW-DF2 single point on a slab in our DFT code, with a search for lower electronic states, 3 runs (64 to 69 atoms): 13 to 193 s each on 16 vCPUs (AMD EPYC).", "r²SCAN+rVV10 single point on a slab in our DFT code, with a search for lower electronic states, 2 runs (64 to 69 atoms): 79 to 298 s each on 16 vCPUs (AMD EPYC, Intel Xeon).", "optB88-vdW single point on a slab in our DFT code, with a search for lower electronic states, 2 runs (64 to 69 atoms): 22 to 105 s each on 16 vCPUs (AMD EPYC, Intel Xeon).", "RPBE single point on a slab in our DFT code, with a search for lower electronic states, 2 runs (64 to 69 atoms): 19 to 27 s each on 16 vCPUs (AMD EPYC).", "searches for saddles and their ends with a learned potential, and not DFT (69 atoms): 23 s on one shared H100.", "rev-vdW-DF2 force constants of an adsorbate by finite differences in our DFT code (69 atoms): 396 s on 16 vCPUs (Intel Xeon)."]}